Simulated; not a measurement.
{"formula": "FeRh3Ga2", "space_group": "P4/mmm", "property": "relaxed structure and formation energy", "method": {"name": "r²SCAN", "program": "dft", "known_error": "On magnetic metals in our tests, it missed measured formation enthalpies by 0.08 eV per atom and volumes by 2% on average. Its competing phases and elements may have used any of our builds. Put on one zero, their energies agreed within 0.13 meV per atom in nine of ten, but about one magnetic run in fifty ended in another state."}, "notes": ["A learned potential took the relaxation's first steps, and DFT finished it. No distortion of lower symmetry was looked for, except any that an order of spins or orbitals brings, so the crystal may be unstable against one.", "The hull is built from a list of measured and predicted phases of these elements, in the same method. Most of those were relaxed by a learned potential and then loosely by DFT, which in a few left the potential's cell as it was.", "In our tests the cohesive energies of 22 transition metals missed by 0.4 eV per atom on average, and a compound carries its elements' errors in proportion.", "The states at the Fermi level are averaged over about 0.1 eV.", "A label such as Rh1 counts that element's sites, in the structure's order.", "The formation energy is relative to ferromagnetic bcc Fe, fcc Rh and α-Ga.", "r²SCAN puts the magnetic metals Cr, Fe and Co too low in energy beside many of their compounds, so one that has been made can seem unstable, most of all where that element is among its competing phases. In our tests, the formation energies of CoSb, Co₂P, Zr₂Co, HfCo₂, FeGe, FeSi and Cr₃Si lay about 0.1 to 0.2 eV per atom above measured ones, but those of Pt's alloys with Cr or Fe (CrPt₃, FePt, FePt₃ and Fe₃Pt) lay about as far below.", "r²SCAN can give a metal moments that are too large, or that the real one lacks, and can choose the wrong order."], "structure": {"cell": {"a": 2.999, "c": 8.977}, "sites": [["Fe", "1a", 0, 0, 0], ["Rh", "1d", 0.5, 0.5, 0.5], ["Rh", "2h", 0.5, 0.5, 0.1681], ["Ga", "2g", 0, 0, 0.3312]], "relaxed_in": "r²SCAN", "before_relaxation": {"source": "a calculated one from the Alexandria database", "space_group": "P4/mmm", "cell": {"a": 3.019, "c": 9.099}, "sites": [["Fe", "1a", 0, 0, 0], ["Rh", "1d", 0.5, 0.5, 0.5], ["Rh", "2h", 0.5, 0.5, 0.1682], ["Ga", "2g", 0, 0, 0.3302]]}}, "values": {"formation_energy_eV_per_atom": -0.584, "energy_above_hull_meV_per_atom": 27, "cohesive_energy_eV_per_atom": 5.03, "band_gap_eV": 0.0, "states_at_fermi_level_per_eV_per_atom": 0.37, "unenhanced_sommerfeld_coefficient_mJ_per_K2_per_mol_of_atoms": 0.86, "density_g_per_cm3": 10.37, "volume_Å3_per_atom": 13.45, "magnetic_order": "ferromagnetic", "kind_of_order_is_decided_in_this_method": true, "net_moment_μB_per_formula_unit": 4.33, "dimensions_of_bonding": 3, "is_polar": false, "nearest_neighbours_Å": {"Rh–Ga": 2.58, "Fe–Rh": 2.6}, "neighbours": {"Fe": "8 Rh at 2.60 Å, 2 Ga at 2.97 Å and 4 Fe at 3.00 Å", "Rh1": "8 Ga at 2.61 Å and 6 Rh (2 at 2.98 and 4 at 3.00 Å)", "Rh2": "4 Ga at 2.58 Å, 4 Fe at 2.60 Å and 6 Rh (1 at 2.98, 4 at 3.00 and 1 at 3.02 Å)", "Ga": "8 Rh (4 at 2.58 and 4 at 2.61 Å), 1 Fe at 2.97 Å and 5 Ga (4 at 3.00 and 1 at 3.03 Å)"}, "lowest_mixture_of_other_formulas": [{"formula": "FeRh4Ga3", "space_group": "P4/mmm", "share_of_atoms": 0.667, "formation_energy_eV_per_atom": -0.642, "structure_is_from": "Alexandria"}, {"formula": "Rh2FeGa", "space_group": "Fm-3m", "share_of_atoms": 0.333, "formation_energy_eV_per_atom": -0.548, "structure_is_from": "the Materials Project"}], "energy_above_that_mixture_meV_per_atom": 27}, "notes_on_the_results": {"notes": ["Another structure of this formula, one built by analogy with a form of TmRh₃Ga₂, in space group P-3m1, lies 26 meV per atom below the crystal. That structure has a formation energy of −0.610 eV per atom and 13.4 Å³ per atom, and is listed with 6 atoms in its primitive cell. On its own mesh of k-points, that structure's gap is zero in r²SCAN."]}, "run_times": {"relaxation_and_ground_state": ["The learned potential PET-OMat, first guess at the structure, which DFT may not use (6 atoms): 7 s on 4 vCPUs (Intel Xeon).", "r²SCAN single point, 13 runs: from 6 s (6 atoms, 486 k-points, light settings) to 18 s (6 atoms, 1,152 k-points, spin-polarised) on 4 vCPUs (AMD EPYC), summing to 2.2 min.", "r²SCAN single point, 6 runs (spin-polarised): from 9 s (12 atoms, 400 k-points, light settings) to 93 s (24 atoms, 192 k-points, light settings) on 16 vCPUs, summing to 2.8 min.", "r²SCAN relaxation (6 atoms, 432 k-points, spin-polarised, 6 steps): 11 s on 4 vCPUs (AMD EPYC).", "r²SCAN relaxation, 2 runs (12 atoms, spin-polarised): 12 s (280 k-points, 7 steps) and 25 s (576 k-points, 4 steps) on 16 vCPUs (AMD EPYC).", "r²SCAN single point with band energies (6 atoms, 1,152 k-points, bands at 247 k-points, spin-polarised): 13 s on 16 vCPUs (AMD EPYC).", "Together these used 68 vCPU-minutes."]}}